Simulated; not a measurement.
{"formula": "Pd2Cu2Zn7", "space_group": "Imm2", "property": "orbital make-up of the electronic states", "method": {"name": "r²SCAN, with Löwdin's projections of the states", "program": "our DFT code", "known_error": "In our tests on 61 crystals, our DFT code and VASP agreed within 0.05 eV on a centre and 1 point on a share nine times in ten, but another choice of orbitals often changes a share by 10 to 60% of itself, and typically moves a centre by 0.1 eV, or by 0.3 for an early metal's d and 0.7 for a metal's p."}, "notes": ["Our DFT code projects the states on free atoms' orbitals, made orthogonal by Löwdin's method, and our own script averages over energy, so counts and shares are approximate.", "A shell's centre is the mean energy of the middle 80% of its filled states, over all its element's atoms, and its marks are the means around their 10% and 90% points. Its count includes its share of the bonds, so a formally empty shell has one too.", "In our tests against measurement (in arXiv:1505.05245 and arXiv:2007.11150), r²SCAN put the d states of Zn and Cd 1.6 to 3.2 eV too high.", "Energies are from the Fermi level, and states are counted down to −12 eV, or −17 for Zn 3d. A shell may have gaps between its marks, so its centre is a mean and needn't be a level. Weight in a distant band can pull a mark far out, and the centre too.", "Densities of states are of both spins, and are converged to about 5%, except beside narrow peaks and in dips. Those at the Fermi level are averaged over about 0.1 eV, so beside a steep edge they take in its tail."], "caution": "Some of these results are doubtful; see the notes after them.", "values": {"filled_shells": {"Pd 4d": {"electrons_per_atom": 9.6, "centre_eV": -3.47, "lower_mark_eV": -5.6, "upper_mark_eV": -2.2}, "Cu 3d": {"electrons_per_atom": 9.8, "centre_eV": -3.31, "lower_mark_eV": -4.4, "upper_mark_eV": -2.5}, "Zn 3d": {"electrons_per_atom": 10.0, "centre_eV": -7.61, "lower_mark_eV": -8.2, "upper_mark_eV": -7.0}}, "states_at_the_fermi_level_per_eV_per_atom": 0.28, "mean_states_per_eV_per_atom_in_ranges_from_the_fermi_level": {"−1.5 to 0 eV": 0.31, "−0.3 to 0 eV": 0.28, "0 to 0.3 eV": 0.26, "0 to 1.5 eV": 0.22}, "shares_at_the_fermi_level_percent": {"Pd 4d": 9, "Cu 3d": 5, "Zn 3d": 1, "the rest": 85}, "states_at_the_fermi_level_per_eV_per_atom_of_its_element": {"Pd 4d": 0.14, "Cu 3d": 0.072, "Zn 3d": 0.006}}, "structure": {"cell": {"a": 4.155, "b": 10.843, "c": 6.779}, "sites": [["Pd", "4d", 0, 0.2224, 0], ["Cu", "2a", 0, 0, 0.2538], ["Cu", "2b", 0, 0.5, 0.0053], ["Zn", "2a", 0, 0, 0.8875], ["Zn", "4d", 0, 0.1348, 0.5536], ["Zn", "4d", 0, 0.357, 0.3078], ["Zn", "4d", 0, 0.37, 0.6968]], "relaxed_in": "r²SCAN", "starting_structure": "a calculated one from the Alexandria database"}, "ground_state": {"method": "r²SCAN", "program": "our DFT code", "energy_above_hull_meV_per_atom": 58, "magnetic_order": "none"}, "notes_on_the_results": {"notes": ["Within 1.5 eV of the Fermi level the density of states, per eV and atom and averaged over about 0.1 eV, is highest (0.38) at −1.30 eV. Within 1.5 eV of the Fermi level it is lowest (0.20) at +0.55 eV.", "The rest of the states lies in shells that aren't named, such as most elements' outer s, or in no orbital, as between the atoms. At the Fermi level it is so large that the named shells are a poor description. Most metals' empty p shells aren't projected on, so their neighbours' counts and shares take in part of that weight."]}, "run_times": {"this_property": ["Our DFT code, r²SCAN single point with density of states (11 atoms, 9×9×9 k-mesh, 17×17×17 k-mesh for the density of states): 2.5 min on 16 vCPUs (AMD EPYC)."]}}